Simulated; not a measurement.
{"film": "amorphous In–Ga–Zn oxide (In:Ga:Zn = 2:1:3)", "defect": "one added H", "method": "Plane-wave PAW DFT in VASP 6.6.1, with the potentials In_d, Ga_d_GW, Zn, O and H, at 450 eV, in a periodic amorphous cell of about 72 metal atoms, made self-consistent at the one k-point (¼, ¼, ¼). Each run begins with a rough one in PBEsol, which in a charged cell gives a BRMIX warning, as it starts from neutral atoms. Every run is a single point at a structure that r²SCAN relaxed in our DFT code, in a cell that a learned potential had quenched. A defect's structure is a minimum from a search about one site. It needn't be the lowest there, nor its charge the stable one. The cell has one defect for about 100 O, and a uniform background cancels any charge. Its O are matched to the perfect film's by the least movement, which also names any vacant site, and a distance from the defect is from the nearest of that site and its H. r²SCAN and LAK are meta-GGAs, and HSE06 is a screened hybrid. A shift is a core electron's binding energy, as XPS sees it, less its element's mean in the perfect cell. An initial-state shift has no hole, and is that of the depth of r²SCAN's 1s level, for the metals too. A shift with the hole comes from the cost in total energy of taking an electron from one atom's O 1s, In 3d, Ga 2p or Zn 2p shell and out of the cell, while the valence electrons relax, without spin, and the atoms and the other core electrons are held. That cost less the 1s level's depth is set against its mean over eight O, or two atoms of that metal, drawn at random from the perfect cell, and the difference is added to the initial-state shift. A defect's cell is aligned with the perfect one on the levels of the half of the atoms that lie furthest from the defect. The atoms described are any hydroxyl's O, the nearest metal to any H on metal and, where electrons are trapped, the nearby metal or pair of metals whose spheres gain most s electrons in r²SCAN. Beside an H, those must also match the metals that hold the electrons in our DFT code. If that leaves no O or no metal, the most changed one is added, which is that within 4 Å whose 1s level the defect moves most, up or down. In, Ga and Zn count as bonded to O within 2.65, 2.35 and 2.5 Å, and to H within 2.45, 2.2 and 2.25, and H to O within 1.3.", "film's_making": "The film is modelled by 7 cubic, periodic and stoichiometric cells of 162 atoms, with no surface and no hydrogen of their own. A learned potential cooled each from a melt, at 10 K/ps from 1,900 to 700 K, at no pressure. 3 more of this film's cells were dropped for beginning to crystallise. r²SCAN relaxed the cells to zero pressure, though a cube keeps a shear stress of about 1 GPa, and aged them: it put a vacancy (neutral, and +2) or a proton at each O, or a hydride beside each metal atom, relaxed, undid that and relaxed again, and kept any form that was over 0.04 eV lower with no O–O or metal–metal bond. A wider search can still find lower ones. A sputtered or ALD film isn't made so, and its structure may differ.", "known_errors": "An initial-state shift can have the wrong sign beside a defect: in our first 450 or so defects, r²SCAN's hole added 0.4 to 1.0 eV at a hydroxyl, and took 0.3 to 1.0 eV from a metal with trapped electrons, 0.2 ± 0.1 from a hydride's metal and 0.1 ± 0.2 from an O beside a vacancy. Beside a charged defect that was alone, with no free carriers, the shifts would be roughly 0.2 eV higher for each positive charge and lower for each negative one, which can be 100% of them, and that isn't added. The few drawn atoms leave the zero of the shifts with a hole unsure by about 0.04 eV, or 8% of a shift of 0.5 eV. In five defects' cells, a cutoff of 600 eV or four k-points moved r²SCAN's shifts by at most 0.01 eV, or 2% of their mean size. Between gases, such shifts were within about 5% of those of PySCF with all electrons, though each metal had only two or three gases. No larger cell was tried, and no second code has repeated a film.", "lab_check": "Against hydroxyls' measured O 1s shifts in eight crystalline hydroxides and oxyhydroxides, r²SCAN's were 14% (0.16 eV) off on average, mostly too small, which passes our bar of 25%. LAK's and HSE06's were 12% off. In amorphous InGaZnO₄, ZnGa₂O₄ and ZnAl₂O₄, seven separations of O 1s from a metal's line, less the same in that metal's own oxide, were 92% (0.23 eV) off in r²SCAN, which misses that bar, though the sources themselves scatter by 0.1 to 0.3 eV. The shifts of metal–metal bonds in GaSe and InSe had the right sign and were 33% too small, but are too few for a test. No shift at a vacancy or a hydride was checked.", "series": "XPS shifts: added H atoms in amorphous In–Ga–Zn oxide (In:Ga:Zn = 2:1:3)", "cell": {"name": "cell 4, site 109", "atoms_with_no_defect": "In24 Ga12 Zn36 O90", "side_Å": 12.63, "film's_density_g/cm³": 6.06}, "charge": "−1", "hydrogen_is": "a hydroxyl", "atoms_within_4_Å_of_the_defect_or_described_below,_by_their_numbers_in_this_cell,_xyz_in_Å": "H 162: 0.00 0.00 0.00; O 109: 0.49 0.16 -0.84; O 89: -1.06 -0.42 1.37; Zn 36: 0.77 -0.59 2.15; Ga 30: 0.03 1.97 -1.41; Zn 47: -1.33 -0.69 -1.93; Zn 55: 2.49 -0.10 -0.96; O 151: -1.70 1.43 -1.72; O 122: 1.18 1.39 2.18; O 76: 1.08 -2.42 1.33; Ga 35: -2.03 0.95 2.10; O 102: -1.02 -2.60 -1.47; Zn 50: 0.39 -3.20 -0.27; O 157: -1.42 2.55 1.43; Zn 70: -2.16 -1.98 1.42; O 114: 0.80 3.16 -0.29; Ga 29: 0.40 2.91 1.48; O 91: 3.51 -1.19 0.22; O 136: 3.20 1.69 -1.25; O 127: -0.61 -0.58 -3.77; O 82: 0.70 2.31 -3.10; In 16: 2.01 -1.30 4.29", "about_this_form": ["In r²SCAN this form's highest filled level lies over the conduction edge or within 0.3 eV of it, so in a larger cell the band may take its electrons.", "Its H is bonded as at charge +1, and metals nearby trap the two further electrons. Except in Ga-rich films with no In, such forms nearly always lie over their site's form at +1 in HSE06, even with the Fermi level at the conduction edge."], "atoms": [{"line": "O 1s of atom 109", "is": "a hydroxyl's O", "neighbours_(and_how_many_O_each_metal_has)": "Ga at 1.94 Å (4 O), Zn at 2.03 Å (4 O), Zn at 2.28 Å (5 O); H at 0.986 Å", "from_the_defect_Å": 0.99, "in_the_perfect_film": "Ga at 1.87 Å (4 O), Zn at 1.97 Å (4 O), Zn at 2.02 Å (4 O), Zn at 2.20 Å (5 O)", "moved_from_there_Å": 0.14, "initial-state_shift_in_r²SCAN_eV": 1.1, "of_which_the_change_from_the_perfect_film_eV": 1.09, "shift_with_the_hole_eV": {"r²SCAN": 1.88, "LAK": 2.0, "HSE06": 1.9}}, {"line": "In 3d of atom 16", "is": "a metal with a share of the trapped electrons", "neighbours": "O at 2.08, 2.22, 2.26, 2.45 and 2.46 Å; nearest metal Zn at 2.58 Å", "from_the_defect_Å": 4.91, "in_the_perfect_film": "O at 2.06, 2.07, 2.10, 2.23 and 2.24 Å; nearest metal Ga at 3.01 Å", "moved_from_there_Å": 0.17, "s_electrons_gained_in_r²SCAN": 0.14, "initial-state_shift_in_r²SCAN_eV": -0.24, "of_which_the_change_from_the_perfect_film_eV": -0.36, "shift_with_the_hole_eV": {"r²SCAN": -1.04, "LAK": -1.07, "HSE06": -1.22}}, {"line": "Zn 2p of atom 36", "is": "a metal with a share of the trapped electrons", "neighbours": "O at 2.00, 2.02 and 2.03 Å; nearest metal In at 2.58 Å", "from_the_defect_Å": 2.36, "in_the_perfect_film": "O at 1.94, 1.98, 1.99 and 2.02 Å; nearest metal Zn at 2.96 Å", "moved_from_there_Å": 1.01, "s_electrons_gained_in_r²SCAN": 0.1, "initial-state_shift_in_r²SCAN_eV": 0.66, "of_which_the_change_from_the_perfect_film_eV": 0.74, "shift_with_the_hole_eV": {"r²SCAN": -0.24, "LAK": -0.35, "HSE06": -0.36}}], "other_atoms_within_4_Å": {"columns": "the atom (and its neighbours), its distance from the defect in Å, its initial-state shift in r²SCAN, and the change in that from the perfect film, in eV", "rows": ["O 89 (GaZn2) 1.79 0.45 0.61", "Ga 30 (4 O) 2.42 0.19 0.38", "Zn 47 (5 O) 2.44 -0.02 0.22", "Zn 55 (4 O) 2.68 -0.31 0.03", "O 151 (In2GaZn) 2.81 0.14 0.18", "O 122 (InGaZn) 2.84 -0.08 -0.17", "O 76 (Zn4) 2.97 -0.18 -0.28", "Ga 35 (4 O) 3.07 0.32 0.34", "O 102 (In2Zn2) 3.16 0.20 0.10", "Zn 50 (4 O) 3.24 -0.25 -0.02", "O 157 (Ga2Zn) 3.25 0.39 0.06", "Zn 70 (4 O) 3.25 0.48 0.29", "O 114 (InGa2) 3.27 0.21 0.12", "Ga 29 (4 O) 3.29 -0.22 -0.02", "O 91 (InZn2) 3.71 -0.32 -0.12", "O 136 (In2Zn2) 3.83 -0.35 -0.10", "O 127 (In2Zn2) 3.86 -0.28 0.06", "O 82 (In3Ga) 3.93 0.14 -0.01"]}, "initial-state_shifts_in_r²SCAN_of_the_cell's_89_O_other_than_a_hydroxyl's": {"mean_change_from_the_perfect_film_of_the_11_within_4_Å_eV": 0.04, "greatest_eV": {"here": 0.92, "at_the_same_sites_in_the_perfect_film": 0.77}, "number_over_+0.8_eV": {"here": 2, "at_the_same_sites_in_the_perfect_film": 0}}, "rough_addition_to_the_shifts_beside_the_defect_if_it_were_alone,_with_no_background_or_free_carriers,_as_a_point_charge_in_the_film's_calculated_static_permittivity_eV": -0.19, "mean_seconds_for_one_hole_on_16_vCPUs,_with_the_last_two_starting_from_r²SCAN's_orbitals": {"the start in PBEsol": 247, "r²SCAN": 429, "LAK": 540, "HSE06": 2731}, "run_times": ["r²SCAN ground state, with core levels and field gradients, in VASP, 2 runs (162 to 163 atoms): 565 to 672 s each on 16 vCPUs (AMD EPYC, Intel Xeon).", "single points with a core hole in r²SCAN, then LAK, then HSE06, in VASP, 3 runs (163 atoms): 3,655 to 4,534 s each on 16 vCPUs (AMD EPYC).", "LAK ground state, with core levels and field gradients, in VASP (163 atoms): 1,037 s on 16 vCPUs (AMD EPYC).", "HSE06 ground state, with core levels and field gradients, in VASP (163 atoms): 4,090 s on 16 vCPUs (AMD EPYC)."]}